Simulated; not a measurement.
{"formula": "CdPtGeO5", "space_group": "C2/c", "property": "point defect", "of": {"defect": "Cd vacancy"}, "method": {"name": "r²SCAN supercell at one k-point, searched from several starting structures in PBEsol, corrected for its size, and set against HSE06's band edges", "program": "VASP 6.6.1, with our DFT code for the band edges and the permittivity, and pydefect 0.10.1 for the correction", "known_error": "This sort of defect wasn't checked systematically, but donors' levels deeper than 0.1 eV were 0.4 eV from measured ones on average, and anion vacancies' 0.6 eV, and localised holes were up to 0.8 eV too deep; formation energies were 0.5 eV off for Schottky and Frenkel pairs, nearly all in halides, and a like calculation of neutral oxygen vacancies was 0.8 eV off."}, "notes": ["Charges from +2 to −2 were calculated, in a supercell of 80 atoms whose images lie 10.1 Å apart. There, at one mean-value k-point, away from Γ, VASP relaxed 30 defect structures with PBEsol, and then, with r²SCAN, the best at each charge that the defect held. A relaxation stops, often at its first step in the second functional, once it is predicted to gain under 4 meV more in the first or 8 meV in the second, and that gain is counted. One that runs out of steps may have up to 50 meV left. The size correction (after Kumagai and Oba) uses a static permittivity of 9.5 to 16.1 by axis.", "At a charge of 0 or above, the vacancy's holes can bond the anions around it in many ways. So further starting structures brought those anions together, or moved one towards the empty site. The most promising new structures, if any, were also relaxed in r²SCAN, and count where it finds them clearly lower. A still lower one isn't ruled out.", "The remaining notes are on the crystal's structure and ground state.", "The gap of an oxide of Zn, Cd, In or tetravalent Sn in r²SCAN is often half the real one."], "caution": "Some of these results are doubtful; see the notes after them.", "values": {"host_band_gap_eV": 2.36, "stable_charges": [0, -1, -2], "further_charges_may_be_stable": true, "transition_levels": [{"charges": "0/-1", "above_valence_band_eV": null, "below_conduction_band_eV": null}, {"charges": "-1/-2", "above_valence_band_eV": 0.93, "below_conduction_band_eV": 1.44, "kind": "hole localised at the defect"}], "formation_energy_with_fermi_level_at_valence_band_top_eV": {"0": null, "-1": 2.12, "-2": 3.05}, "formation_energy_with_fermi_level_in_mid_gap_eV": 0.68, "growth_for_these_energies": {"chemical_potentials_from_elements_at_0_K_eV": {"Cd": -2.4}, "in_equilibrium_with": ["the phases into which the crystal would decompose, in its place", "solid GeO₂ from the Materials Project", "solid Cd₂Ge₃O₈ from Alexandria", "solid Cd₂Pt₃O₈ (structure by analogy)", "solid CdPt₃O₆ from the Materials Project"]}, "unpaired_electrons": {"-1": 1, "-2": 0}}, "structure": {"cell": {"a": 6.69, "b": 8.858, "c": 7.206, "beta": 114.86}, "sites": [["Cd", "4e", 0, 0.3355, 0.25], ["Pt", "4a", 0, 0, 0], ["Ge", "4e", 0, 0.6848, 0.25], ["O", "4e", 0, 0.0933, 0.25], ["O", "8f", 0.1149, 0.2054, 0.6159], ["O", "8f", 0.1835, 0.4458, 0.9252]], "relaxed_in": "r²SCAN", "starting_structure": "a calculated one from the Alexandria database"}, "ground_state": {"method": "r²SCAN", "program": "our DFT code", "energy_above_hull_meV_per_atom": 38, "magnetic_order": "none"}, "notes_on_the_results": {"notes": ["Aligned by the mean electrostatic potential, HSE06's valence-band top lies 0.92 eV below r²SCAN's, and its conduction-band bottom 0.48 eV above r²SCAN's, whose gap is 0.97 eV with the supercell's settings. These values leave out spin–orbit coupling, which widens the ground state's gap by 0.07 eV. Unless it is said below, a deep level stays put while those edges move, so its depth changes by that edge's shift.", "The level (0/−1) isn't given: a further hole may well be held like the one before it, but this method can't show how deeply. At the level (−1/−2) the hole is localised on and around one O (one with 2 Pt neighbours). Its energy is taken from the orbital that it empties, in the distorted cell with that orbital filled, since r²SCAN would spread it out, and moves with the valence-band top from r²SCAN to HSE06. In our tests holes that spread this far over their neighbours came out 0.2 to 0.3 eV too deep in a cell of the usual size. It isn't known whether the defect can turn positive.", "At a charge of −2, its 5 nearest O (at first 2.15 to 2.37 Å away) move by up to 0.3 Å outwards and 0.1 Å inwards. At a charge of −1 the defect has the localised hole. 34% of its orbital is on one O, with 35% in all on two Pt and 17% in all on two more O nearby. The first O's 2 bonds to Pt, of 1.98 Å, shorten by 0.03 Å.", "By these energies the crystal can't form from O₂ at 1000 K and 1 bar (−1.10 eV for O), so, of the growths that its competing phases allow, the one that needs the least of that gas is taken, whether or not it is the best. These energies put the crystal 38 meV per atom above its competing phases of other formulas, so it is taken as level with them, which narrows the chemical potentials' range or fixes them.", "The following capture's numbers are only for information, and aren't settled, since the carrier is loosely trapped, and in GaN such a one's emission came out 0.8 eV too low. At a charge of −1 the defect can capture an electron from the conduction-band bottom, which frees 1.44 eV. The atoms then move, by 1.5 amu^½ Å in mass-weighted distance, and give 0.31 eV to phonons, so the emission peaks at 1.13 eV. Of that relaxation, 0.18 eV is the correction for the cell's size, mostly for the ions' polarisation beyond it. The motion and its forces are only those within the cell. By the forces that set off that motion, the phonons' mean energy is 65 meV, and so the Huang–Rhys factor is 4.7. That makes the band 0.33 eV wide at half its height in the cold, and 0.36 eV at 300 K. The two states' parabolas cross 1.0 eV up, which is the classical barrier to capture without light. Any error in HSE06's gap passes into these energies.", "These further numbers aren't settled. A state at a charge of 0 isn't counted, since this method can't put a further, loosely held hole on the same footing as the trapped first one. If it is counted, then by r²SCAN's own states, at +2, 0, −1 and −2, without the trapped one, (0/−1) lies 0.06 eV above the valence-band top. A carrier in a wide orbital is counted from its band edge there, and moves with it from r²SCAN to HSE06. The energy of so spread a hole depends on the cell. At its one k-point, the perfect crystal's highest filled level lies 0.02 eV below the valence-band top.", "These numbers aren't settled, and are only for information. With the Fermi level at the valence-band top, the formation energy came out at 1.96 eV or less at a charge of 0. A bound isn't a run's energy, but that of the next charge with a weakly bound carrier added.", "With the Fermi level less than 0.84 eV below the conduction-band bottom its energy is below zero, so it would form until it had pushed the Fermi level back."]}, "run_times": {"this_property": ["Our DFT code, r²SCAN single point (16 atoms, 48 k-points): 11 s on 4 vCPUs (Intel Xeon).", "Our DFT code, HSE06 single point with band energies (16 atoms, 84 k-points, bands at 4 k-points): 83 s on 16 vCPUs (AMD EPYC).", "Our DFT code, r²SCAN single point with band energies (16 atoms, 120 k-points, bands at 4 k-points): 18 s on 4 vCPUs (Intel Xeon).", "Our DFT code, r²SCAN DFPT Γ-point phonons, permittivity and Born charges with their ground state (16 atoms, 144 k-points, further k-points of its own for the field's response): 2.0 min on 16 vCPUs (AMD EPYC).", "pydefect, finite-size charge corrections, 28 runs: 2 to 6 s each on 4 vCPUs, summing to 68 s.", "Its runs, timed or not, include those on the perfect crystal, and any on an element, but not those behind its hull of competing phases."]}}